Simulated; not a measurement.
{"material": "Fm-3m Au(110) on Pm-3m FeCo(110)", "family": "joints between two conductors", "design": {"substrate": "FeCo", "film": "Au", "fit": 1}, "method": "One abrupt interface between two stoichiometric slabs in vacuum, at 0 K, with the film strained to the substrate. Indices are on the axes of each space group's standard setting. Each crystal was relaxed beforehand in r²SCAN+rVV10 in VASP. The learned potential PET-MAD ranked its faces and endings, and with D3 chose the arrangement, and but for magnetic metals and some other magnets set the film's thinning and inner displacements and each slab's far face, which DFT holds as they are. r²SCAN+rVV10 in our DFT code (PAW, 480 eV, dipole correction) relaxed up to 6 Å on each side of the interface, and the same atoms of each slab alone, for up to three pairs of endings. The values are those of the pair with the highest work of separation less the cost of its two cuts, which is the potential's less what the bare slabs gain in DFT.", "check_against_measurements": {"summary": "The works were compared with published values for 30 pairs. The 6 pairs of solid elements, whose values rest on estimated surface energies, were 0.27 J/m² off (root mean square), but the 24 of a metal on a carbide, nitride or boride, mostly measured as liquid drops and then raised by 28% (the median by which the solid metals' calculated surface energies exceed their liquids' measured surface tensions), were 1.3 J/m² too high on average, and their differences hardly beat predicting none (1.15 against 1.26 J/m²). The work functions of 41 faces, nearly all of elements, were 0.31 eV off, and 0.11 eV too low on average. Works between other compounds, and the distance, are unchecked. About a fifth of the library was added after this comparison: most of its magnets, ordered alloys and semimetals, every crystal of over 24 atoms, and those with Pr, Nd or a noble gas.", "properties": {"work of separation": {"bar": "missed, with an error in a change of 1.18 J/m², against a bar of 0.45 and 1.44 for predicting no change", "least_change_taken_as_resolved": "1.45 J/m²"}, "contact potential": {"bar": "missed, with an error in a change of 0.41 eV, against a bar of 0.30 and 0.82 for predicting no change", "least_change_taken_as_resolved": "0.45 eV"}}}, "warnings": ["Nothing tests how far the two crystals would react in time, or whether this interface could be grown. Other faces, endings or oxygen contents can give very different values."], "substrate": {"formula": "FeCo", "space_group": "Pm-3m", "lattice_lengths_A": [2.828, 2.828, 2.828], "face": "(110)", "cells_in_the_ending": 1, "outer_planes_before_relaxing": "FeCo, FeCo at 2.0 Å", "on_the_relaxed_bare_face": "each element's outermost atom lies at a depth of 0.0 Å for Fe and 0.1 Å for Co", "bare_work_function_eV": 5.01}, "film": {"formula": "Au", "space_group": "Fm-3m", "lattice_lengths_A": [4.112, 4.112, 4.112], "face": "(110)", "cells_in_the_ending": 1, "outer_planes_before_relaxing": "Au, Au at 1.5 Å, Au at 2.9 Å", "note": "The lattice lengths are the unstrained crystal's, and the bare levels the strained film's.", "bare_work_function_eV": 5.07}, "fit": "1 cell of Au(110) on 1 of FeCo(110), with [1-10] along [001], in 11.3 Å² and 20 atoms; the film is strained by −2.7% and −2.7% in the plane and +4.5% along its normal", "values": {"work_of_separation_J_per_m2": 3.3, "shortest_distance_across_A": 2.58, "contact_potential_eV": 0.06}, "standard_errors": {}, "definitions": {"work_of_separation_J_per_m2": "The energy to part the interface into two relaxed slabs, with the film still strained.", "shortest_distance_across_A": "The shortest distance between an atom of the substrate and one of the film.", "contact_potential_eV": "The film's work function less the substrate's, on the bare faces that join."}, "search": ["the learned potential PET-MAD, with D3's dispersion, relaxed 32 placings, and has a work of separation of 3.30 J/m² for this one", "FeCo ends, before relaxing and in one cell of its face, in FeCo, FeCo at 2.0 Å", "the potential has no spin, and was given Cr in place of Fe and Ni in place of Co", "in the search, ferromagnetic FeCo kept its bulk's structure throughout"], "other_endings": [], "bonding": "shortest distance across 2.58 Å (Au–Fe, the film's atom first); contacts within 1.17 times their covalent radii and 0.7 Å of both atoms' shortest: Au–Fe 17.7 per nm² at 2.58 Å, Au–Co 17.7 per nm² at 2.85–2.86 Å", "structure": {"cell_A": [[2.828, 0.0, 0.0], [0.0, 3.999, 0.0], [0.0, 0.0, 35.84]], "symbols": "Fe Co Fe Co Fe Co Fe Co Fe Co Fe Co Au Au Au Au Au Au Au Au", "substrate_atoms": 12, "positions_from_the_learned_potential_A": [[0.0, 2.0, 6.56], [1.41, 0.0, 6.56], [0.0, 0.0, 8.56], [1.41, 2.0, 8.56], [0.0, 2.0, 10.56], [1.41, 0.0, 10.56], [0.0, 0.0, 12.56], [1.41, 2.0, 12.56], [0.0, 2.0, 14.55], [1.41, 0.0, 14.55], [0.0, 0.0, 16.55], [1.41, 2.0, 16.55], [0.02, 2.52, 29.28], [1.44, 0.52, 27.89], [0.02, 2.52, 26.29], [1.43, 0.52, 24.78], [0.02, 2.52, 23.25], [1.43, 0.51, 21.71], [0.01, 2.49, 20.19], [1.42, 0.49, 18.7]], "relaxed_positions_A": [[0.0, 2.0, 6.56], [1.41, 0.0, 6.56], [0.0, 0.0, 8.56], [1.41, 2.0, 8.56], [0.0, 2.0, 10.56], [1.41, 0.0, 10.56], [-0.0, 0.0, 12.55], [1.41, 2.0, 12.55], [-0.0, 2.0, 14.58], [1.41, 0.0, 14.53], [-0.0, -0.0, 16.46], [1.41, 2.0, 16.58], [0.01, 2.01, 29.14], [1.42, 0.01, 27.75], [0.0, 2.01, 26.14], [1.41, 0.01, 24.64], [-0.0, 2.01, 23.13], [1.41, 0.01, 21.61], [-0.0, 2.01, 20.09], [1.41, 0.01, 18.62]], "largest_force_eV_per_A": 0.05}, "run_times": ["structure search with the learned potential PET-MAD and D3 (20 atoms): 86 s on 16 vCPUs (AMD EPYC).", "r²SCAN+rVV10 relaxation of a slab in our DFT code, 3 runs (8 to 20 atoms): 17 to 326 s each on 16 vCPUs (AMD EPYC, Intel Xeon).", "r²SCAN+rVV10 single point of a slab in our DFT code, 3 runs (8 to 20 atoms): 11 to 100 s each on 16 vCPUs (AMD EPYC, Intel Xeon)."]}